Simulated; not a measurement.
{"formula": "Rb2TaSeCl5", "space_group": "I4mm", "property": "relaxed structure and formation energy", "method": {"name": "r²SCAN+rVV10", "program": "dft"}, "notes": ["A learned potential took the relaxation's first steps, and DFT finished it. No distortion of lower symmetry was looked for, except any that an order of spins or orbitals brings, so the crystal may be unstable against one.", "The values with spin–orbit coupling rest on a further run, with no atom moved. All the others leave it out.", "The hull is built from a list of measured and predicted phases of these elements, in the same method. Most of those were relaxed by a learned potential and then loosely by DFT, which in a few left the potential's cell as it was.", "In our tests the cohesive energies of 22 transition metals missed by 0.4 eV per atom on average, and a compound carries its elements' errors in proportion.", "A label such as Cl1 counts that element's sites, in the structure's order.", "The formation energy is relative to bcc Rb, bcc Ta, trigonal Se and Cl₂ molecules.", "Our list of phases has no other structure of this formula, so none was compared.", "The gap of a halide in r²SCAN+rVV10 is typically 25 to 35% too narrow, by our tests.", "With spin–orbit coupling a gap in r²SCAN+rVV10 is usually too narrow, so it needn't be nearer the real one than the gap without."], "values": {"formation_energy_eV_per_atom": -1.877, "energy_above_hull_meV_per_atom": 0, "cohesive_energy_eV_per_atom": 4.02, "band_gap_eV": 2.1, "gap_is_direct": false, "least_direct_gap_eV": 2.11, "density_g_per_cm3": 4.0, "volume_Å3_per_atom": 28.08, "magnetic_order": "none", "formation_energy_with_spin_orbit_eV_per_atom": -1.876, "band_gap_with_spin_orbit_eV": 2.0, "least_direct_gap_with_spin_orbit_eV": 2.0, "dimensions_of_bonding": 3, "is_polar": true, "nearest_neighbours_Å": {"Ta–Se": 2.33, "Ta–Cl": 2.4, "Rb–Se": 3.51}, "neighbours": {"Rb": "2 Se at 3.51 Å and 10 Cl (2 at 3.51, 4 at 3.55 and 4 at 3.59 Å) [RbSe₂Cl₁₀ cuboctahedron]", "Ta": "1 Se at 2.33 Å and 5 Cl (4 at 2.40 and 1 at 2.59 Å) [TaSeCl₅ octahedron, uneven bonds, angles 84 to 96°]", "Se": "1 Ta at 2.33 Å and 4 Rb at 3.51 Å", "Cl1": "1 Ta at 2.59 Å and 4 Rb at 3.51 Å", "Cl2": "1 Ta at 2.40 Å and 4 Rb (2 at 3.55 and 2 at 3.59 Å)"}, "lowest_mixture_of_other_formulas": [{"formula": "RbTaCl6", "space_group": "C2/c", "share_of_atoms": 0.533, "formation_energy_eV_per_atom": -1.893, "structure_is_from": "the Materials Project"}, {"formula": "RbCl", "space_group": "Pm-3m", "share_of_atoms": 0.311, "formation_energy_eV_per_atom": -2.282, "structure_is_from": "the Materials Project"}, {"formula": "TaSe3", "space_group": "P2_1/m", "share_of_atoms": 0.089, "formation_energy_eV_per_atom": -0.762, "structure_is_from": "the Materials Project"}, {"formula": "TaSe2", "space_group": "P6_3/mmc", "share_of_atoms": 0.067, "formation_energy_eV_per_atom": -0.938, "structure_is_from": "the Materials Project"}], "energy_above_that_mixture_meV_per_atom": -28}, "structure": {"cell": {"a": 7.017, "c": 10.267}, "sites": [["Rb", "4b", 0, 0.5, 0], ["Ta", "2a", 0, 0, 0.2285], ["Se", "2a", 0, 0, 0.001], ["Cl", "2a", 0, 0, 0.4804], ["Cl", "8c", 0.2404, 0.2404, 0.2529]], "relaxed_in": "r²SCAN+rVV10", "before_relaxation": {"source": "a calculated one from the Alexandria database", "space_group": "I4mm", "cell": {"a": 7.259, "c": 10.797}, "sites": [["Rb", "4b", 0, 0.5, 0], ["Ta", "2a", 0, 0, 0.2307], ["Se", "2a", 0, 0, 0.0117], ["Cl", "2a", 0, 0, 0.4719], ["Cl", "8c", 0.2338, 0.2338, 0.2542]]}}, "notes_on_the_results": {"notes": ["The RbCl in the mixture lies 5 meV per atom below its usual form, which is in space group Fm-3m (COD 9009736).", "The relaxed crystal is itself among the listed phases, one from Alexandria.", "No moments survive from a start with parallel spins.", "The band gap is indirect, from Γ to the zone-boundary point k = (0, 0, 1). The least direct gap lies at Γ. Here k is in the reciprocal axes of the conventional cell."], "on_the_method": {"known_error": "On compounds with a large volume per atom in our tests, it missed measured formation enthalpies by 0.06 eV per atom and volumes by 1.7% on average. Its competing phases and elements may have used any of our builds. Put on one zero, their energies agreed within 0.13 meV per atom in nine of ten, but about one magnetic run in fifty ended in another state."}}, "run_times": {"relaxation_and_ground_state": ["The learned potential PET-MAD, first guess at the structure, which DFT may not use (9 atoms): 10 s on 4 vCPUs (AMD EPYC).", "r²SCAN+rVV10 single point, 3 runs (9 atoms): from 7 s (144 k-points) to 14 s (3×3×3 k-mesh) on 4 vCPUs, summing to 35 s.", "r²SCAN+rVV10 relaxation (9 atoms, 75 k-points, 7 steps): 25 s on 4 vCPUs (Intel Xeon).", "r²SCAN+rVV10 single point with band energies, 2 runs (9 atoms, 75 k-points): 10 s (bands at 11 k-points) and 18 s (bands at 42 k-points) on 4 vCPUs (Intel Xeon).", "r²SCAN+rVV10+SOC single point with band energies, 2 runs (9 atoms, 3×3×3 k-mesh): 9 s (bands at 9 k-points) and 11 s (with a search for the band edges over many further k-points) on 16 vCPUs (Intel Xeon).", "Together these used 12 vCPU-minutes."]}}